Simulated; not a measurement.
{"step": "SiH2OC(CH3)(CHC(CH3)(O))* → SiHOC(CH3)(CHC(CH3)(O))* + H*", "face": "Ir(100)", "about": "Part of a network of reactions for the thermal atomic layer deposition of Ir on itself. The slab was cut from the crystal at rev-vdW-DF2's lattice (a = 3.859 Å), and is 7.7 Å thick, with its lowest 60% of atoms held. In rev-vdW-DF2 its surface energy is 22% above that of the lowest face that was tried, (111). In rev-vdW-DF2's tests of this slab with Cl, CO and an adatom, a finer k-mesh than the energies' moved an energy of adsorption by up to 0.009 eV (0.5%), a wider cell (where the site was the same) by 0.02 eV (0.9%), and more held layers by 0.06 eV (3.3%), where the percentages are of those energies' mean size. This face is as it was cut. A real clean Ir(100) takes on a denser, nearly hexagonal top layer, which many adsorbates undo, and which wasn't calculated.", "method": "Plane-wave PAW DFT in our DFT code. rev-vdW-DF2 made the structures and vibrations, from starts that learned potentials proposed, and r²SCAN+rVV10, optB88-vdW and RPBE are single points on those structures. optB88-vdW is close kin to rev-vdW-DF2, so their agreement shows little, and RPBE has no dispersion, so it binds large fragments too weakly. A star marks what is adsorbed. Each fragment is alone in its cell on a clean face, where a film that grows is crowded and rough. Energies are electronic, with no zero-point energy unless they say so. The slab is Ir80, with its lowest 48 atoms held, in a cell of 1.19 nm² by 25 Å, with a dipole correction. Its k-mesh is 2×2 shifted for structures and 3×3 shifted for energies, which are extrapolated from a Gaussian smearing of 0.2 eV. Each energy had a search for lower electronic states. rev-vdW-DF2's also tested for a magnet, and the other methods have spin only where it found one. Wavenumbers are with the slab held still, so by the reduced mass the stretch of a bond to one of its atoms is too low, by up to about half where that atom is much the lighter. Reactants and products are each at their lowest found, and apart, from runs that aren't among those timed here. Atoms count as bonded within 1.22 times the sum of their covalent radii plus 0.1 Å, and hollows of different stacking aren't told apart.", "search": "The learned potential PET-MAD began 18 scans and 40 guesses with the bonds half made, and refined the lowest, which it also tried at 24 other places. Another learned potential climbed from 32 copies of the lowest tops. DFT tried 2 of the lowest paths, and a lower one may exist. Moves between sites and conformers are taken to be faster than the step. One calculator jumped between all these structures, which is the likely cause of any warning on its trajectory's energy.", "known_errors": ["Against 15 barriers of small molecules on Ru, Rh, Ir and NiAl, derived from measurements (three are those of functionals that match molecular beams, one of them RPBE), the mean absolute error was 0.41 eV (46% of the mean size) in rev-vdW-DF2, 0.50 (55%) in r²SCAN+rVV10, 0.35 (39%) in optB88-vdW and 0.16 (18%) in RPBE. On average rev-vdW-DF2 put the 7 from the gas 0.56 eV (77%) too low, the 5 splittings on the surface 0.29 eV (31%) too low and the 3 recombinations 0.28 eV (22%) too high. In rev-vdW-DF2, 29 differences between them of over 0.2 eV (0.87 on average) were 58% off, and 86% had the right sign. So rev-vdW-DF2 missed our pass mark (0.2 eV and 25%, with differences under 50% off and 85% right in sign). RPBE met it. Trends between faces are barely tested. No measured case had a halogen, a precursor or a large ligand, or was on Mo or a silicide.", "A random 162 steps were searched again on PET-MAD alone, about three times as hard and from another seed. In rev-vdW-DF2 its top was over 0.1 eV lower (about 14% of a typical barrier) in 24, and that much higher in 11. Only 10 of the lower ones were converged saddles that lead to the products, and those were at most 0.5 eV lower.", "As a test of the program alone, VASP made r²SCAN+rVV10 single points on the same structures for 1099 steps of smaller fragments without spin. Its barriers differed from our DFT code's by a mean 0.004 eV (0.6% of their mean size), and by at most 0.03."], "outcome": "The top is a saddle that was converged on DFT's forces, with a negative curvature along its mode. DFT relaxations from its two sides gave the structures before and after it. Those could stop at 0.05 eV/Å, so either may be a shelf and no true minimum. The saddle's mode hardly changes the reacting Si–H distance, so it's mainly another motion, such as a turn, a slide or an approach to the slab.", "top_above_the_reactants_eV": {"rev-vdW-DF2": 0.25, "r²SCAN+rVV10": 0.21, "optB88-vdW": 0.25, "RPBE": 0.3, "range": "0.09 eV, 36% of their mean size (0.04 eV without RPBE)"}, "reaction_energy_eV": {"rev-vdW-DF2": -1.15, "r²SCAN+rVV10": -1.29, "optB88-vdW": -1.06, "RPBE": -1.13, "range": "0.23 eV, 20% of their mean size (0.23 eV without RPBE)", "signs": "agree"}, "rates": {"about": "By transition-state theory, at kT/h over the highest in free energy of the top and the two sides, with no tunnelling, diffusion or count of equivalent paths. Where two fragments meet, a constant is per site, and is to be multiplied by both coverages. The adsorbate's atoms vibrate harmonically on a rigid slab, with imaginary modes and those under 50 cm⁻¹ raised to that, which understates the entropy of what is loosely bound.", "°C": [200, 300, 400], "forward": {"rev-vdW-DF2_zero_point_change_to_the_top_eV": -0.04, "rev-vdW-DF2_prefactor_over_the_top_at_300_°C_per_s": "1.2e+13", "log10_rate_constant_per_s": {"rev-vdW-DF2": [10.9, 11.3, 11.6], "r²SCAN+rVV10": [11.3, 11.6, 11.9], "optB88-vdW": [10.8, 11.2, 11.5], "RPBE": [10.3, 10.8, 11.2], "range": [1.0, 0.8, 0.7], "range_without_RPBE": [0.5, 0.4, 0.4]}}, "backward": {"rev-vdW-DF2_zero_point_change_to_the_top_eV": 0.02, "rev-vdW-DF2_prefactor_over_the_top_at_300_°C_per_s": "1.2e+13", "log10_rate_constant_per_s": {"rev-vdW-DF2": [-2.1, 0.6, 2.4], "r²SCAN+rVV10": [-3.2, -0.3, 1.7], "optB88-vdW": [-1.2, 1.3, 3.1], "RPBE": [-2.5, 0.3, 2.2], "range": [2.0, 1.6, 1.4], "range_without_RPBE": [2.0, 1.6, 1.4]}}}, "in_rev-vdW-DF2": {"apart": {"SiH2OC(CH3)(CHC(CH3)(O))*": "C to 1 Ir (×2); O to 1 Ir (×2); C to 2 Ir; Si to 2 Ir", "SiHOC(CH3)(CHC(CH3)(O))*": "C to 1 Ir (×2); O to 1 Ir; C to 2 Ir; Si to 2 Ir", "H*": "H to 2 Ir"}, "along_the_path": {"before": {"eV_against_the_top_on_the_structures_mesh": -0.06, "parting_Si15–H16_Å": 1.5, "bonded": "C to 1 Ir (×3); O to 2 Ir; Si to 1 Ir"}, "top": {"eV_against_the_top_on_the_structures_mesh": 0.0, "parting_Si15–H16_Å": 1.52, "bonded": "C to 1 Ir (×2); O to 2 Ir; C to 2 Ir; Si to 2 Ir"}, "after": {"eV_against_the_top_on_the_structures_mesh": -1.34, "parting_Si15–H16_Å": 3.1, "bonded": "C to 1 Ir (×3); O to 2 Ir; Si to 4 Ir; H to 2 Ir"}}, "at_the_top": {"bonds_to_the_slab_Å": {"C5–Ir(s)": [2.34], "O6–Ir(s)": [2.09, 2.27], "C7–Ir(s)": [2.31, 2.48], "C9–Ir(s)": [2.13], "Si15–Ir(s)": [2.37, 2.9]}, "own_bonds_Å": {"C1–C5": 1.51, "C5–O6": 1.38, "C5–C7": 1.45, "C7–C9": 1.48, "C9–C10": 1.52, "C9–O14": 1.39, "O14–Si15": 1.71, "Si15–H16": 1.52, "Si15–H17": 1.5}, "bader_charge_e": 0.02, "bader_charges_e": {"C1": 0.04, "C5": 0.47, "O6": -0.96, "C7": -0.12, "C9": 0.48, "C10": 0.03, "O14": -1.31, "Si15": 2.42}, "work_function_eV": {"clean": 5.81, "with_it": 4.99}, "d_band_centre_of_the_bonded_atoms_when_clean_eV": -2.02, "largest_move_of_a_slab_atom_Å": 0.15, "wavenumbers_cm-1": "209i 66 90 122 149 188 200 210 219 252 262 285 301 348 379 415 457 477 534 613 647 725 767 812 831 846 906 944 990 1001 1005 1070 1138 1187 1234 1344 1347 1366 1403 1412 1418 1420 1961 2125 2912 2924 2979 3002 3018 3035 3042", "structure_Å": "C1 0.00 0.00 3.04; H2 0.45 0.30 4.00; H3 -0.76 0.74 2.76; H4 -0.49 -0.98 3.16; C5 1.09 -0.07 2.00; O6 1.60 1.16 1.66; C7 1.99 -1.21 2.03; H8 1.53 -2.13 2.40; C9 3.45 -1.17 2.22; C10 4.02 -2.36 2.97; H11 3.85 -2.20 4.05; H12 3.53 -3.29 2.66; H13 5.10 -2.47 2.79; O14 4.00 0.04 2.64; Si15 5.58 0.54 2.21; H16 6.47 -0.65 2.51; H17 5.83 1.57 3.27; Ir(s) 0.45 -1.25 0.09; Ir(s) 3.19 1.47 0.06; Ir(s) 0.35 1.50 0.03; Ir(s) 3.26 -1.34 0.10; Ir(s) 5.90 1.44 0.04; Ir(s) 5.94 -1.30 0.00"}}, "run_times": ["a search for a fragment's poses with the learned potential PET-MAD (97 atoms): 1,188 s on 16 vCPUs (Intel Xeon).", "a search for a step's saddles with the learned potential PET-MAD (97 atoms): 1,326 s on 16 vCPUs (AMD EPYC).", "rev-vdW-DF2 search for a saddle and its ends in our DFT code, with the learned potential PET-MAD choosing the steps (97 atoms): 3,035 s on 16 vCPUs (Intel Xeon).", "rev-vdW-DF2 relaxation of a slab in our DFT code (80 atoms): 58 s on 16 vCPUs (Intel Xeon).", "rev-vdW-DF2 single point on a slab in our DFT code, with a search for lower electronic states, 3 runs (80 to 97 atoms): 29 to 883 s each on 16 vCPUs (AMD EPYC, Intel Xeon).", "r²SCAN+rVV10 single point on a slab in our DFT code, with a search for lower electronic states, 2 runs (80 to 97 atoms): 193 to 405 s each on 16 vCPUs (AMD EPYC, Intel Xeon).", "optB88-vdW single point on a slab in our DFT code, with a search for lower electronic states, 2 runs (80 to 97 atoms): 49 to 87 s each on 16 vCPUs (AMD EPYC).", "RPBE single point on a slab in our DFT code, with a search for lower electronic states, 2 runs (80 to 97 atoms): 56 to 203 s each on 16 vCPUs (AMD EPYC, Intel Xeon).", "searches for saddles and their ends with a learned potential, and not DFT (97 atoms): 26 s on one shared H100.", "rev-vdW-DF2 force constants of an adsorbate by finite differences in our DFT code, 3 runs (97 atoms): 794 to 2,625 s each on 16 vCPUs (Intel Xeon)."]}